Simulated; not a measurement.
{"property": "hyperfine couplings of a paramagnetic defect, as ESR and ENDOR would see them", "host": "diamond", "formula": "C", "defect": "Ga on a site of C", "symbol": "Ga_C", "charge": 0, "spin_S": "1/2", "method": "Every coupling is calculated by DFT, and not measured, in the plane-wave PAW program VASP 6.6.1 (a patched build), with the tensors as in Szász, Hornos, Marsman and Gali (Phys. Rev. B 88, 075202). Each is under its method's name: the screened hybrid HSE06; DD-PBE0, an unscreened hybrid with a share of 1/ε∞ = 0.173 of exact exchange (with ε∞ from r²SCAN in our DFT code); the meta-GGA r²SCAN; or the GGA PBEsol. With less exact exchange a trapped carrier tends to spread further. The cell has 216 sites, on r²SCAN's lattice from our DFT code, with the Γ point alone, a cutoff of 405 eV and the PAW files C and Ga_d_GW. The starting structure and the spin came from an earlier search over sites, shapes and spins, in r²SCAN and HSE06 in our DFT code. HSE06 relaxed it at that spin, aiming at forces under 0.05 eV/Å. Each method was then made self-consistent at that one structure and spin, from HSE06's orbitals. The contact term includes VASP's perturbative term for the core's polarisation at C, which VASP finds with a GGA's potential in every method. It leaves out the frozen core's polarisation at Ga. The calculation is scalar-relativistic, with no spin–orbit coupling, and so has no g shift and no orbital term. It has no vibrations either. Nuclear spins, moments and abundances are from EasySpin's table, after Stone (IAEA INDC(NDS)-0658 and 0650).", "lab_check": "For nuclei other than transition-metal guests' own, the method passed its check against 73 measured couplings of 45 centres: HSE06's median error in a coupling's size was 7%, with 65 within 30%. DD-PBE0's was 7%, r²SCAN's 10% and PBEsol's 19%. HSE06's median error in 16 measured quadrupole couplings' sizes was 8%, and 58 of 71 centres had the point group of their source's model. Signs weren't checked, and many of the measured values were read from abstracts or from others' tables. Another 8 measured centres have no finished calculation.", "known_error": "In tests in HSE06 on a few centres, the largest coupling of the atom with the most spin changed by up to 7% in a cell twice as large (5 centres, in SiC, AlN, Si₃N₄ and HfO₂), by up to 3% with a higher cutoff and finer grids (9 centres), and by under 1% when relaxed further (10). In the first two of those tests, weaker couplings changed by up to 11% and 6%. All of those were at the Γ point. For five more centres in smaller cells of InGaZnO₄, In₂O₃ and ZnO, three of them at a mean-value point, the higher cutoff and finer grids changed none by over 4%. In narrower gaps the spin reaches further, and the errors are larger: for Se⁺ in Si, in PBEsol, 512 sites on a mesh changed the nearest Si's coupling by about 20%, and a weaker one by over a factor of two. Each PAW file was tested on a few small radicals or free ions, against all-electron X2C in PySCF in the same functional, with the coupling's operator by our own code. Each isotope below has VASP's error in a for the worst test with s-like spin, and for the worst with pure p or d spin, whose a comes from polarisation alone, where there was such a test. Those errors are percentages of the all-electron HSE06 value, and a positive one lies on the side away from zero. With p or d spin, much of r²SCAN's and PBEsol's difference from HSE06 in a is this error in the core's treatment, so b and the atoms' spins compare the functionals more fairly. The field gradients weren't tested in that way. Quadrupole couplings of B, Zn, Ga, Ge and In may be somewhat off. Searching 47 defects again, with three times the random moves, found a state that was over 0.1 eV lower at 5 of their 154 stable charges (3%), all in oxides.", "definitions": "Couplings are for H = S·A·I, with the state's whole spin S, and include the sign of the isotope's magnetic moment. The isotropic part a is the contact term. The axial part b is half of the dipolar principal value of largest size, so an axial tensor has a + 2b along its axis and a − b across it. At g = 2, 28.0 MHz splits a line by 1 mT. Vzz is the electric field gradient's principal value of largest size, and η is |Vxx − Vyy|/|Vzz|. In the methods other than HSE06, b and Vzz are from the principal values whose axes lie nearest to HSE06's. An atom's spin is the net spin, in electrons, of all the space that is nearer to it than to any other atom, so a vacancy's is shared among its neighbours. The parts by angular momentum are those within its PAW sphere, which misses much of a diffuse orbital and can take in some of a neighbour's. Places are in Å from the defect's middle. They and the axes are in the Cartesian frame of the primitive cell below. A small v is a vacancy.", "structure_in_HSE06": {"in_words": "One Ga lies on a 4-fold site of C, with 4 C at 1.78 to 1.86 Å.", "atoms_as_element_x_y_z_spin": ["Ga 0.00 0.00 0.00 0.08", "C 1.08 -1.00 -1.00 0.03", "C -1.00 -1.00 1.08 0.03", "C -1.00 1.08 -1.00 0.03", "C 1.07 1.07 1.07 0.35"]}, "spin_on_all_atoms_by_element": {"HSE06": {"C": 0.92, "Ga": 0.08}, "DD-PBE0": {"C": 0.92, "Ga": 0.08}, "r²SCAN": {"C": 0.93, "Ga": 0.07}, "PBEsol": {"C": 0.93, "Ga": 0.07}}, "isotopes": {"⁶⁹Ga": {"I": "3/2", "γ/2π_MHz/T": 10.248, "Q_barn": 0.171, "natural_abundance_percent": 60.108, "tests_on_radicals": {"with s-like spin": {"all_electron_a_in_HSE06_MHz": 1783, "VASP's_error_percent": {"HSE06": -1, "r²SCAN": -3, "PBEsol": 0}}, "with pure p spin": {"all_electron_a_in_HSE06_MHz": -310, "VASP's_error_percent": {"HSE06": 22, "r²SCAN": 31, "PBEsol": 5}}, "VASP's_error_in_b_in_HSE06_percent": -2}}, "¹³C": {"I": "1/2", "γ/2π_MHz/T": 10.708, "natural_abundance_percent": 1.07, "tests_on_radicals": {"with s-like spin": {"all_electron_a_in_HSE06_MHz": 288, "VASP's_error_percent": {"HSE06": 1, "r²SCAN": 9, "PBEsol": 5}}, "with pure p spin": {"all_electron_a_in_HSE06_MHz": 83.2, "VASP's_error_percent": {"HSE06": 5, "r²SCAN": 40, "PBEsol": 19}}, "VASP's_error_in_b_in_HSE06_percent": 3}}}, "about_the_shells": "No symmetry was imposed on the runs. The approximate point group has those of the crystal's operations that keep the nearby atoms within 0.07 Å (0.2 Å in a flexible network, if its bonds match), and the main spins and their couplings within 15%, in HSE06 or on a mesh if one was run. Spins and tensors are averaged over it, since the supercell and its k-point often have less symmetry than the defect. Where they split like nuclei by more than that, the group found is too low. A shell is the nuclei of one element that lie about as far from the defect's middle and whose principal values match within about 5% of the largest, by symmetry or by chance. Its values are their mean, and its place, neighbours and axis are those of one of them. Only the defect's own atoms, those with the most spin and the most strongly coupled are given, and none that lies nearly as close to the defect's image in the next cell. The values are for one frozen structure, whose spin can be gathered on fewer atoms than ESR finds. A real centre that hops or tunnels between like distortions shows their average, and one on another of the host's sites may differ.", "approximate_point_group": "C3v", "shells": [{"nucleus": "⁶⁹Ga", "count": 1, "role": "the defect's own", "place_Å": "0.00 0.00 0.00", "from_the_nearest_atom_with_the_most_spin_Å": 1.86, "neighbours": "4 C at 1.78 to 1.86 Å", "spin_on_each_atom": {"HSE06": 0.078, "DD-PBE0": 0.076, "r²SCAN": 0.066, "PBEsol": 0.067}, "spin_in_its_sphere_in_HSE06": {"s": -0.006, "p": 0.109, "d": 0.034}, "isotropic_a_MHz": {"HSE06": -155, "DD-PBE0": -130, "r²SCAN": -109}, "axial_b_MHz": {"HSE06": 77.4, "DD-PBE0": 73.5, "r²SCAN": 63.9, "PBEsol": 61.0}, "principal_values_in_HSE06_MHz": [-232, -232, -0.43], "axis_of_b_in_HSE06": "0.58 0.58 0.58", "quadrupole_coupling_eQVzz/h_MHz": {"HSE06": 88.0, "DD-PBE0": 84.1, "r²SCAN": 76.5, "PBEsol": 71.5}, "η_in_HSE06": 0.0}, {"nucleus": "¹³C", "count": 1, "role": "the one with the most spin in HSE06", "place_Å": "1.07 1.07 1.07", "neighbours": "3 C at 1.49 to 1.50 Å and 1 Ga at 1.86 Å", "spin_on_each_atom": {"HSE06": 0.345, "DD-PBE0": 0.319, "r²SCAN": 0.282, "PBEsol": 0.24}, "spin_in_its_sphere_in_HSE06": {"s": 0.014, "p": 0.23}, "isotropic_a_MHz": {"HSE06": 47.2, "DD-PBE0": 39.5, "r²SCAN": 52.2, "PBEsol": 21.1}, "core's_part_of_a_in_HSE06_MHz": -50.4, "axial_b_MHz": {"HSE06": 42.7, "DD-PBE0": 39.7, "r²SCAN": 36.1, "PBEsol": 29.7}, "principal_values_in_HSE06_MHz": [133, 4.44, 4.44], "axis_of_b_in_HSE06": "0.58 0.58 0.58"}, {"nucleus": "¹³C", "count": 3, "place_Å": "2.72 0.92 2.72", "from_the_nearest_atom_with_the_most_spin_Å": 2.34, "neighbours": "4 C at 1.53 to 1.55 Å", "spin_on_each_atom": {"HSE06": 0.042, "DD-PBE0": 0.04, "r²SCAN": 0.039, "PBEsol": 0.035}, "spin_in_its_sphere_in_HSE06": {"s": 0.004, "p": 0.03}, "isotropic_a_MHz": {"HSE06": 20.7, "DD-PBE0": 18.8, "r²SCAN": 20.7, "PBEsol": 14.1}, "core's_part_of_a_in_HSE06_MHz": -6.16, "axial_b_MHz": {"HSE06": 6.02, "DD-PBE0": 5.78, "r²SCAN": 5.61, "PBEsol": 4.87}, "principal_values_in_HSE06_MHz": [32.7, 14.8, 14.5], "axis_of_b_in_HSE06": "0.62 0.49 0.62"}, {"nucleus": "¹³C", "count": 3, "place_Å": "0.03 1.83 1.83", "from_the_nearest_atom_with_the_most_spin_Å": 1.49, "neighbours": "4 C at 1.49 to 1.56 Å", "spin_on_each_atom": {"HSE06": 0.012, "DD-PBE0": 0.013, "r²SCAN": 0.011, "PBEsol": 0.016}, "spin_in_its_sphere_in_HSE06": {"s": -0.002, "p": 0.005}, "isotropic_a_MHz": {"HSE06": -12.1, "DD-PBE0": -10.6, "r²SCAN": -9.41, "PBEsol": -6.72}, "core's_part_of_a_in_HSE06_MHz": -1.4, "axial_b_MHz": {"HSE06": 2.98, "DD-PBE0": 2.93, "r²SCAN": 2.81, "PBEsol": 2.63}, "principal_values_in_HSE06_MHz": [-15.7, -14.5, -6.15], "axis_of_b_in_HSE06": "0.20 0.69 0.69"}, {"nucleus": "¹³C", "count": 3, "place_Å": "-1.00 1.08 -1.00", "from_the_nearest_atom_with_the_most_spin_Å": 2.92, "neighbours": "3 C at 1.50 to 1.52 Å and 1 Ga at 1.78 Å", "spin_on_each_atom": {"HSE06": 0.035, "DD-PBE0": 0.034, "r²SCAN": 0.031, "PBEsol": 0.03}, "spin_in_its_sphere_in_HSE06": {"s": 0.001, "p": 0.024}, "isotropic_a_MHz": {"HSE06": 2.15, "DD-PBE0": 1.48, "r²SCAN": 2.61, "PBEsol": 0.31}, "core's_part_of_a_in_HSE06_MHz": -5.18, "axial_b_MHz": {"HSE06": 4.88, "DD-PBE0": 4.75, "r²SCAN": 4.57, "PBEsol": 4.07}, "principal_values_in_HSE06_MHz": [11.9, -2.84, -2.61], "axis_of_b_in_HSE06": "0.70 -0.16 0.70"}, {"nucleus": "¹³C", "count": 3, "place_Å": "-1.79 0.05 -1.79", "from_the_nearest_atom_with_the_most_spin_Å": 4.17, "neighbours": "4 C at 1.52 to 1.56 Å", "spin_on_each_atom": {"HSE06": 0.016, "DD-PBE0": 0.016, "r²SCAN": 0.016, "PBEsol": 0.016}, "spin_in_its_sphere_in_HSE06": {"s": 0.001, "p": 0.011}, "isotropic_a_MHz": {"HSE06": 2.53, "DD-PBE0": 2.26, "r²SCAN": 3.14, "PBEsol": 1.64}, "core's_part_of_a_in_HSE06_MHz": -2.46, "axial_b_MHz": {"HSE06": 2.5, "DD-PBE0": 2.53, "r²SCAN": 2.59, "PBEsol": 2.43}, "principal_values_in_HSE06_MHz": [7.53, 0.13, -0.07], "axis_of_b_in_HSE06": "0.64 0.44 0.64"}, {"nucleus": "¹³C", "count": 3, "place_Å": "0.02 3.60 3.60", "from_the_nearest_atom_with_the_most_spin_Å": 3.72, "neighbours": "4 C at 1.53 to 1.54 Å", "spin_on_each_atom": {"HSE06": 0.009, "DD-PBE0": 0.009, "r²SCAN": 0.009, "PBEsol": 0.009}, "spin_in_its_sphere_in_HSE06": {"s": 0.001, "p": 0.006}, "isotropic_a_MHz": {"HSE06": 3.66, "DD-PBE0": 3.38, "r²SCAN": 3.61, "PBEsol": 2.6}, "core's_part_of_a_in_HSE06_MHz": -1.24, "axial_b_MHz": {"HSE06": 1.51, "DD-PBE0": 1.49, "r²SCAN": 1.54, "PBEsol": 1.38}, "principal_values_in_HSE06_MHz": [6.69, 2.18, 2.11], "axis_of_b_in_HSE06": "-0.20 0.69 0.69"}, {"nucleus": "¹³C", "count": 3, "place_Å": "-2.67 0.92 -2.67", "from_the_nearest_atom_with_the_most_spin_Å": 5.29, "neighbours": "4 C at 1.52 to 1.55 Å", "spin_on_each_atom": {"HSE06": 0.008, "DD-PBE0": 0.008, "r²SCAN": 0.008, "PBEsol": 0.009}, "spin_in_its_sphere_in_HSE06": {"s": 0.001, "p": 0.005}, "isotropic_a_MHz": {"HSE06": 3.0, "DD-PBE0": 2.85, "r²SCAN": 3.11, "PBEsol": 2.34}, "core's_part_of_a_in_HSE06_MHz": -1.12, "axial_b_MHz": {"HSE06": 1.23, "DD-PBE0": 1.27, "r²SCAN": 1.36, "PBEsol": 1.29}, "principal_values_in_HSE06_MHz": [5.47, 1.81, 1.73], "axis_of_b_in_HSE06": "0.70 -0.17 0.70"}], "agreement_between_methods": {"about": "Each is against HSE06. The overlap is 1 − Σ|s − s′|/Σ(|s| + |s′|) over all atoms, and is 1 where their spins are the same. The counts and the mean are over the shells above that have a principal value of 5 MHz or more in HSE06, and the mean is of the changes' sizes, in the principal value whose axis lies nearest to that of HSE06's largest.", "DD-PBE0": {"overlap_of_the_atoms'_spins": 0.96, "shells_with_the_same_sign_of_a": "8 of 8", "same_strongest_shell": true, "mean_change_in_the_largest_principal_value_percent": 7}, "r²SCAN": {"overlap_of_the_atoms'_spins": 0.9, "shells_with_the_same_sign_of_a": "8 of 8", "same_strongest_shell": true, "mean_change_in_the_largest_principal_value_percent": 9}, "PBEsol": {"overlap_of_the_atoms'_spins": 0.85, "shells_with_the_same_sign_of_a": "8 of 8", "same_strongest_shell": true, "mean_change_in_the_largest_principal_value_percent": 29}}, "host_crystal": {"space_group": "Fd-3m", "primitive_cell_Å": ["0.0000 1.7799 -1.7799", "-1.7799 -1.7799 0.0000", "0.0000 1.7799 1.7799"], "supercell_matrix": [[-3, 0, 3], [-3, 0, -3], [-3, -6, -3]], "nearest_image_Å": 10.7}, "run_times": ["a rough start in PBEsol or PBEsol+U, an HSE06 relaxation, and the couplings in HSE06 and then in the three other methods, in VASP (216 atoms): 3,072 s on 16 vCPUs (AMD EPYC)."]}